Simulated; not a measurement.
{"fragment": "Si3H8", "formula": "Si3H8", "covered_by": "Cl*, 14 in the cell, or 10.3 a nm²", "face": "C54-TiSi₂(111)", "about": "Part of a network of reactions for the thermal atomic layer deposition of TiSi2 on itself. The slab was cut from the crystal at rev-vdW-DF2's lattice (a = 4.805, b = 8.267, c = 8.541 Å), and is 6.9 Å thick, with its lowest 42% of atoms held and Si outermost. In rev-vdW-DF2 it had the lowest surface energy of 26 endings of 9 low-index faces that aren't polar, each in its smallest cell, at chemical potentials midway between those of the film's equilibria with its two neighbouring solids. In rev-vdW-DF2's tests of this slab with Cl, CO and an adatom, a finer k-mesh than the energies' moved an energy of adsorption by up to 0.01 eV (1.1%), a wider cell (where the site was the same) by 0.006 eV (0.5%), and more held layers by 0.04 eV (3.5%), where the percentages are of those energies' mean size. The film is taken to be this form of the crystal, though it may grow in another, or be amorphous.", "method": "Plane-wave PAW DFT in our DFT code. rev-vdW-DF2 made the structures and vibrations, from starts that learned potentials proposed, and r²SCAN+rVV10, optB88-vdW and RPBE are single points on those structures. optB88-vdW is close kin to rev-vdW-DF2, so their agreement shows little. RPBE has no dispersion, so it binds large fragments too weakly, to the slab and to each other. A star marks what is adsorbed. Energies are electronic, with no zero-point energy unless they say so. PET-MAD ran with D3 dispersion. The slab is Ti24Si48, with its lowest 30 atoms held, in a cell of 1.36 nm² by 27.5 Å, with a dipole correction. Its k-mesh is 2×2 shifted for structures and 3×3 for energies, which are extrapolated from a Gaussian smearing of 0.2 eV. Each energy had a search for lower electronic states. rev-vdW-DF2's also tested for a magnet, and the other methods have spin only where it found one. In a bond or a structure the slab's atoms are marked (s) and the layer's (l), and z is from the slab's highest atom under the layer alone. Atoms count as bonded within 1.22 times the sum of their covalent radii plus 0.1 Å, and hollows of different stacking aren't told apart. Wavenumbers are with the slab held still, so by the reduced mass the stretch of a bond to one of its atoms is too low, by up to about half where that atom is much the lighter. The layer is held still too, so the stretch of a heavy atom's bond to one of its light atoms can be several times too low. The layer's copies are spectators, and whatever the equation names is added to them. Every structure has that same count, which stay whole on the slab but are arranged anew, and its energy is taken against the layer alone, as its own search arranged it, which needn't be the lowest way. What is added can squeeze the spectators into the rest of a small cell, which can cost more than on a wide face at this coverage. Only a metal atom that is added, bare or in a complex, may bond to spectators, and not if one of its ligands is their like. Any other bond to one counts as another species, and so as another step. Whether such a layer would form, or last at a process's temperature, isn't tested here.", "the_layer_alone_in_rev-vdW-DF2": {"copies_by_their_bonds": {"Cl to 1 Si and 1 Ti": 6, "Cl to 1 Si": 6, "Cl to 1 Si and 2 Ti": 2}, "it_rebuilds_the_face": "It moves atoms of the slab by up to about 1.6 Å."}, "known_errors": ["Against 9 binding energies of H, O and small molecules on Ru, Rh and Ir, derived from measurements, the mean absolute error was 0.33 eV (29% of the mean size) in rev-vdW-DF2, 0.49 (43%) in r²SCAN+rVV10, 0.33 (29%) in optB88-vdW and 0.29 (25%) in RPBE. In rev-vdW-DF2, all of them were too strong. RPBE's error is mostly that of NH₃ and two alkanes, which it binds too weakly or not at all. In rev-vdW-DF2, 7 differences between them of over 0.2 eV (0.61 on average) were 25% off, and 100% had the right sign. So rev-vdW-DF2 missed our pass mark (0.2 eV and 25%, with differences under 50% off and 85% right in sign). Trends between faces are barely tested. No measured case had a halogen, a precursor or a large ligand, or was on Mo or a compound.", "That check is of clean faces. Among spectators only two values were checked, water's binding among O on Ru and CO's barrier to burning among O on Rh (with 0.44 of a layer, against the measured 0.5), and the mean absolute error was 0.18 eV (20% of the mean size) in rev-vdW-DF2, 0.33 (37%) in r²SCAN+rVV10, 0.18 (21%) in optB88-vdW and 0.27 (30%) in RPBE. These are too few for a pass.", "A lower arrangement may exist. A fragment that is no step's reactant has seldom had such a start.", "Of 161 random states and tops on covered faces, a search twice as long from another seed found one lower by over 0.1 eV for 29 (18%), by 1.12 eV at most, and only a higher one for 25. It found one for 1 of the 2 that had none.", "In 14 random cases with no spin in the narrower cells, VASP's r²SCAN+rVV10 gave the saddles' heights over their two ends within 0.008 eV of this program's on average (1.0% of their mean size), and 0.04 eV at worst."], "search": "The learned potential PET-MAD relaxed 56 starts, and then 48 changes to the lowest. The starts brought the free molecule down onto the layer or into a hole in it, or took its poses from the clean face, so a lower form may lie behind a barrier. Some were set aside, as one of the slab's atoms left its site (10 starts); a spectator rose out of contact with the slab (5 starts); it bonded to a spectator (4 starts); it broke up (3 starts). Another learned potential relaxed the lowest again. DFT relaxed 4 of the proposed structures.", "reaction": "Si3H8(g) → Si3H8*", "its_energy_eV": {"covered": {"rev-vdW-DF2": -0.36, "r²SCAN+rVV10": -0.34, "optB88-vdW": -0.5, "RPBE": 0.19, "range": "0.69 eV, 199% of their mean size (0.16 eV without RPBE)", "signs": "differ, but only by RPBE's"}, "clean": {"rev-vdW-DF2": -0.8, "r²SCAN+rVV10": -0.82, "optB88-vdW": -0.7, "RPBE": 0.42}}, "rise_from_the_clean_face_eV": {"rev-vdW-DF2": 0.44, "r²SCAN+rVV10": 0.48, "optB88-vdW": 0.2, "RPBE": -0.24, "range": "0.72 eV, 212% of their mean size (0.28 eV without RPBE)", "signs": "differ, but only by RPBE's"}, "in_rev-vdW-DF2": {"bonded": "it lies clear of the slab", "bonded_on_the_clean_face": "Si to 1 Si and 1 Ti; H to 1 Si and 1 Ti; H to 1 Ti", "bonds_to_the_slab_Å": "none, and the nearest contact is 4.26 Å", "own_bonds_Å": {"Si1–H2": 1.49, "Si1–H3": 1.49, "Si1–H4": 1.49, "Si1–Si5": 2.35, "Si5–H6": 1.5, "Si5–H7": 1.5, "Si5–Si8": 2.35, "Si8–H9": 1.5, "Si8–H10": 1.49, "Si8–H11": 1.5}, "bader_charge_e": 0.01, "bader_charges_e": {"Si1": 1.95, "Si5": 1.28, "Si8": 1.92}, "work_function_eV": {"the_layer_alone": 5.46, "with_it": 5.46}, "wavenumbers_cm-1": "30 33 36 48 57 77 94 108 135 318 376 408 424 448 548 575 682 686 844 858 898 916 919 921 927 2127 2141 2144 2148 2152 2154 2158 2161", "to_the_nearest_spectators_Å": ["H7–Cl(l) 3.03", "H11–Cl(l) 3.05", "H9–Cl(l) 3.20"], "structure_Å": "Si1 0.00 0.00 5.70; H2 -1.44 0.27 5.97; H3 0.53 1.09 4.82; H4 0.75 0.03 6.99; Si5 0.28 -2.10 4.69; H6 -0.02 -3.17 5.70; H7 -0.67 -2.27 3.55; Si8 2.49 -2.36 3.94; H9 2.76 -1.43 2.80; H10 3.44 -2.03 5.04; H11 2.76 -3.76 3.49; Cl(l) -1.22 -2.36 0.57; Cl(l) 3.02 -4.79 0.63; Cl(l) 1.83 -1.83 -0.24"}, "notes": ["Si3H8* is bound differently on the clean face (Si to 1 Si and 1 Ti; H to 1 Si and 1 Ti; H to 1 Ti), so the two faces' values are of unlike states."], "doubts": ["Some of these results are doubtful; see the notes after them."], "notes_on_the_results": {"doubts": ["Si3H8*, with the layer, moves an atom of the slab by about 2.13 Å, so it doesn't simply lie on the face as that was cut.", "In rev-vdW-DF2 1 of 4 starts of Si3H8* didn't stay as they were. The lowest of those moved an atom of the surface by 2.3 Å, 0.22 eV above the given state.", "On PET-MAD 18 of 56 starts of Si3H8* broke up, so it may split where it reaches the slab, as most of those starts put it in a ready hole in the layer. Its state is only the lowest that stayed whole.", "In rev-vdW-DF2 2 of 5 starts of Si3H8* on the clean face didn't stay as they were. The lowest of those became SiH3SiHSiH3* + H*, 0.03 eV above the given state, which may be short-lived.", "On PET-MAD 20 of 112 starts of Si3H8* on the clean face broke up, so it may split as it lands. Its state is only the lowest that stayed whole."]}, "run_times": ["a search for a fragment's layers with the learned potential PET-MAD (96 atoms): 2,036 s on 16 vCPUs (AMD EPYC).", "anneals by molecular dynamics, and relaxations with a learned potential, and not DFT (86 atoms): 77 s on one shared H100.", "relaxations with a learned potential, and not DFT, 2 runs (86 to 97 atoms): 2 s each on one shared H100.", "rev-vdW-DF2 relaxation of a slab in our DFT code, 9 runs (86 to 97 atoms): 74 to 405 s each on 16 vCPUs (AMD EPYC, Intel Xeon).", "rev-vdW-DF2 single point on a slab in our DFT code, with a search for lower electronic states, 6 runs (86 to 97 atoms): 26 to 351 s each on 16 vCPUs (AMD EPYC, Intel Xeon).", "a search for a fragment's poses with the learned potential PET-MAD (83 atoms): 1,193 s on 16 vCPUs (AMD EPYC).", "a search for a fragment's poses among spectators with the learned potential PET-MAD (97 atoms): 544 s on 16 vCPUs (AMD EPYC).", "r²SCAN+rVV10 single point on a slab in our DFT code, with a search for lower electronic states, 3 runs (86 to 97 atoms): 132 to 343 s each on 16 vCPUs (AMD EPYC, Intel Xeon).", "optB88-vdW single point on a slab in our DFT code, with a search for lower electronic states, 3 runs (86 to 97 atoms): 46 to 120 s each on 16 vCPUs (AMD EPYC, Intel Xeon).", "RPBE single point on a slab in our DFT code, with a search for lower electronic states, 3 runs (86 to 97 atoms): 45 to 80 s each on 16 vCPUs (AMD EPYC, Intel Xeon).", "rev-vdW-DF2 force constants of an adsorbate by finite differences in our DFT code, 2 runs (97 atoms): 556 to 858 s each on 16 vCPUs (AMD EPYC, Intel Xeon)."]}